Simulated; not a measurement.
{"material": "A stack of MoS₂, MoS₂ and WS₂, from the bottom, stacked as AbA CaC AbA", "series": ["A stack of MoS₂, MoS₂ and WS₂, from the bottom: the stacking changes"], "method": "Plane-wave PAW DFT in VASP, with static nuclei and a dipole correction, for a free-standing stack. It's relaxed in r²SCAN+rVV10 at 380 eV and 12×12 k-points, and again in each of rev-vdW-DF2, optB86b-vdW and LDA, on that method's own lattice. The layers are strained to one lattice, at which their tensions cancel, so there is no moiré. HSE06-D3(BJ) gives single points on the r²SCAN+rVV10 structures, at 350 eV and 9×9 k-points. Levels are generalised Kohn–Sham ones, on the mesh and the lines of symmetry, or for HSE06 on its mesh and at the main method's edges and valleys. Spin–orbit coupling is left out unless it's named, and starts with spin were tried in r²SCAN+rVV10. Each layer's type of structure is assumed, and it may never have been made in that form. The stacking is chosen, and keeps its threefold symmetry. It needn't be the lowest. The FFT grids are set by hand, so that compared runs share them, and VASP warns wherever one is under its accurate size.", "definitions": "A stacking's letters are its planes' sites from the bottom, with capitals for the anions and a space between layers. Two layers are parallel if the sites run the same way from the first plane of each to its second. The binding energy is against the layers alone on the same lattice, per area of one interface, and a spacing is between the facing planes of atoms. The potential's step is the electrostatic potential in the vacuum above less that below, and so is positive where the dipole points up. An electron's vacuum level is that much higher below than above. The polarisation is the dipole per area, which is ε₀ times the step. The moved electrons are those that cross the middle of a gap as the layers are put together.", "known_errors": ["Against measurements, r²SCAN+rVV10's mean absolute error, as a share of their mean, is 16% for the steps of BN's and four dichalcogenides' parallel stacks of 2 to 6 layers (chiefly Wang et al., arXiv:2108.07659, and Cao et al., arXiv:2407.20303; 14 values, mostly too low; 18% in changes between like cases, with 13 of 16 the right way; mark met); 0.3% for hexagonal layers' lattice constants, against their bulk crystals' (11 values, mostly too high; 2.2% in changes between like cases, with 53 of 53 the right way; mark met); 1.6% for the distances between layers' middles, against their bulk crystals' (13 values, mostly too high; 3.4% in changes between like cases, with 67 of 67 the right way; mark met). The marks are our own, and were set beforehand.", "r²SCAN+rVV10's steps are 10% off measured ones in bilayers and 20% in thicker stacks, for BN and dichalcogenides. It puts MoS₂'s above those of WS₂, MoSe₂ and WSe₂, where the one study of all four puts it lowest.", "The LDA has no long-range dispersion. Its binding energies in an early sample of bilayers differ from r²SCAN+rVV10's by 34% (144 cases, mostly below, and 50% at worst).", "Band edges and gaps weren't checked against measurements. These methods' gaps, HSE06's included, are usually under a free layer's quasiparticle gap."], "layers": [{"layer": "MoS₂", "structure": "trigonal prismatic (H)", "r²SCAN+rVV10": {"own_lattice_constant_A": 3.171, "strain_percent": 0.02, "size_of_its_own_step_V": 0.0}}, {"layer": "WS₂", "structure": "trigonal prismatic (H)", "r²SCAN+rVV10": {"own_lattice_constant_A": 3.173, "strain_percent": -0.04, "size_of_its_own_step_V": 0.0}}], "each_layer_against_the_one_below": ["parallel", "parallel"], "lattice_constant_A": {"r²SCAN+rVV10": 3.172, "rev-vdW-DF2": 3.166, "optB86b-vdW": 3.164, "LDA": 3.124}, "binding_energy_meV_per_A2": {"r²SCAN+rVV10": 21.93, "LDA": 12.52}, "spacings_from_the_bottom_A": {"r²SCAN+rVV10": [3.104, 3.123], "rev-vdW-DF2": [3.019, 3.039], "optB86b-vdW": [3.037, 3.058], "LDA": [2.894, 2.926]}, "potential's_step_mV": {"r²SCAN+rVV10": 33.0, "rev-vdW-DF2": 37.8, "optB86b-vdW": 37.1, "LDA": 45.1, "HSE06-D3(BJ)": 25.6}, "methods_agree_on_its_sign": "yes", "polarisation_pC_per_m": {"r²SCAN+rVV10": 0.292, "rev-vdW-DF2": 0.335, "optB86b-vdW": 0.328, "LDA": 0.399, "HSE06-D3(BJ)": 0.227}, "electrons_moved_up_across_each_gap_1e12_per_cm2": {"r²SCAN+rVV10": [-1.8, 0.79]}, "gap_eV": {"r²SCAN+rVV10": 1.131, "rev-vdW-DF2": 1.084, "rev-vdW-DF2 with spin–orbit coupling": 1.044, "optB86b-vdW": 1.114, "LDA": 0.981, "HSE06": 1.526}, "valence_and_conduction_edges_against_the_vacuum_above_eV": {"r²SCAN+rVV10": [-5.544, -4.413], "rev-vdW-DF2": [-5.559, -4.475], "rev-vdW-DF2 with spin–orbit coupling": [-5.555, -4.511], "optB86b-vdW": [-5.529, -4.415], "LDA": [-5.472, -4.491], "HSE06": [-5.773, -4.248]}, "their_places": {"r²SCAN+rVV10": ["Γ, with 14%, 49% and 36% on the layers from the bottom", "K, with 0%, 100% and 0% on the layers from the bottom"], "rev-vdW-DF2 with spin–orbit coupling": ["Γ, with 16%, 51% and 33% on the layers from the bottom", "0.53 of the way from Γ to K, with 27%, 61% and 12% on the layers from the bottom"], "HSE06": ["Γ, with 12%, 48% and 40% on the layers from the bottom", "K, with 0%, 100% and 0% on the layers from the bottom"]}, "r²SCAN+rVV10_structure": {"cell_A": [[2.747, -1.586, 0.0], [2.747, 1.586, 0.0], [0.0, 0.0, 30.0]], "fractional_positions": {"S": "0.0000 0.0000 0.2403; 0.0000 0.0000 0.3442; 0.6667 0.6667 0.4476; 0.6667 0.6667 0.5515; 0.0000 0.0000 0.6556; 0.0000 0.0000 0.7599", "Mo": "0.3333 0.3333 0.2922; 0.0000 0.0000 0.4996", "W": "0.3333 0.3333 0.7078"}}, "run_times": ["r²SCAN+rVV10 relaxation in VASP, 8 runs (3 atoms): 49 to 117 s each on 8 vCPUs (AMD EPYC, Intel Xeon).", "r²SCAN+rVV10 relaxation in VASP, 5 runs (3 to 9 atoms): 91 to 580 s each on 16 vCPUs (AMD EPYC).", "r²SCAN+rVV10 single point and bands in VASP (9 atoms): 408 s on 16 vCPUs (AMD EPYC).", "rev-vdW-DF2 relaxation in VASP, 11 runs (3 to 9 atoms): 27 to 228 s each on 8 vCPUs (AMD EPYC, Intel Xeon).", "rev-vdW-DF2 single point and bands in VASP (9 atoms): 184 s on 16 vCPUs (AMD EPYC).", "rev-vdW-DF2 single point and bands with spin–orbit coupling in VASP (9 atoms): 612 s on 32 vCPUs (AMD EPYC).", "optB86b-vdW relaxation in VASP, 11 runs (3 to 9 atoms): 33 to 195 s each on 8 vCPUs (AMD EPYC, Intel Xeon).", "optB86b-vdW single point and bands in VASP (9 atoms): 150 s on 16 vCPUs (Intel Xeon).", "LDA relaxation in VASP, 11 runs (3 to 9 atoms): 14 to 170 s each on 8 vCPUs (AMD EPYC, Intel Xeon).", "LDA single point and bands in VASP (9 atoms): 171 s on 16 vCPUs (AMD EPYC).", "r²SCAN+rVV10 single points with spin in VASP (9 atoms): 426 s on 16 vCPUs (Intel Xeon).", "r²SCAN+rVV10 single points of the layers, together and alone, in VASP (9 atoms): 329 s on 16 vCPUs (AMD EPYC).", "HSE06-D3(BJ) single point in VASP (9 atoms): 3,271 s on 32 vCPUs (AMD EPYC)."]}